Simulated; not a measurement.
{"formula": "FeNi2Zn", "space_group": "Pmmm", "property": "electric field gradients and quadrupole couplings", "method": {"name": "r²SCAN", "program": "our DFT code", "known_error": "In our tests on 74 crystals, none a known magnet or with a U, 83 quadrupole couplings lay typically 10% from the measured ones, but small ones can be far off, and in four salts with nearly degenerate d orbitals Fe's Mössbauer splittings were mostly 1.6 to 3 times too large."}, "notes": ["The gradients are for atoms at rest. Vzz is the tensor's principal value of largest size. A coupling is the size of eQVzz/h, for the isotope's tabulated quadrupole moment Q (Stone, IAEA, INDC(NDS)-0833, 2021).", "The gradient at Ni is less sure than the known error says. In our repeats of gradients over 0.3 × 10²¹ V/m² that passed our other checks, our DFT code's and VASP's sizes differed by over a quarter at 17 of 48 sites of Ni and 12 of 44 of Ir, against 4% of all others.", "The gradients are those of the magnetic state, whose order, uneven filling of the orbitals or slight distortion can give a site a gradient or an asymmetry that the structure's symmetry forbids. Where it makes a site's atoms differ, the largest is given. An NQR line leaves out the hyperfine field of that order, which would split it.", "The remaining notes are on the crystal's structure and ground state.", "r²SCAN puts the magnetic metals Cr, Fe and Co too low in energy beside many of their compounds, so one that has been made can seem unstable, most of all where that element is among its competing phases.", "r²SCAN can give a metal moments that are too large, or that the real one lacks, and can choose the wrong order."], "caution": "Some of these results are doubtful; see the notes after them.", "values": {"sites": {"Fe": {"Vzz_1e21_V_per_m2": 2.14, "asymmetry": 0.92}, "Ni": {"Vzz_1e21_V_per_m2": -1.69, "asymmetry": 0.33, "isotope": "61Ni", "quadrupole_coupling_size_MHz": 6.64, "highest_NQR_line_MHz": 3.38}, "Zn": {"Vzz_1e21_V_per_m2": 1.51, "asymmetry": 0.37, "Vzz_axis": "along a (towards a neighbouring Zn)", "isotope": "67Zn", "quadrupole_coupling_size_MHz": 4.44, "highest_NQR_line_MHz": 1.3}}}, "structure": {"cell": {"a": 2.594, "b": 3.338, "c": 5.298}, "sites": [["Fe", "1a", 0, 0, 0], ["Ni", "2t", 0.5, 0.5, 0.2444], ["Zn", "1c", 0, 0, 0.5]], "relaxed_in": "r²SCAN", "starting_structure": "a calculated one from the Alexandria database"}, "ground_state": {"method": "r²SCAN", "program": "our DFT code", "energy_above_hull_meV_per_atom": 34, "magnetic_order": "ferromagnetic", "kind_of_order_is_decided_in_this_method": false}, "notes_on_the_results": {"notes": ["At Fe and Ni, a coarser mesh of k-points may change the gradient by up to a quarter, or by 0.04 × 10²¹ V/m² where it is small.", "Where the asymmetry is near 1, Vzz's sign and axis say little.", "The remaining notes are on the crystal's structure and ground state.", "Another structure of this formula, one from Alexandria in space group P4/mmm, lies 7 meV per atom below the crystal.", "The magnetic order is undecided, since the lowest states are too close to rank with confidence."]}, "run_times": {"this_property": ["Our DFT code, r²SCAN single point with electric field gradients, 2 runs (4 atoms, spin-polarised): 93 s (8,228 k-points) and 4.4 min (21,390 k-points) on 16 vCPUs (Intel Xeon)."]}}